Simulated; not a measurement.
{"formula": "WSb3(PO4)6", "space_group": "R3", "property": "Mössbauer parameters", "of": {"nucleus": "121Sb"}, "method": {"name": "r²SCAN", "program": "dft", "known_error": "In our tests its isomer shifts missed 16 measured ones by 0.5 mm/s on average, and its quadrupole couplings missed 83 measured ones of various elements, three of them Sb's, by 10% in the median."}, "notes": ["The parameters are for atoms at rest. Velocities are for the γ ray of 37.13 keV. They are calculated without the U, on the structure and in the magnetic order that r²SCAN+U gave. The coupling is eQVzz, for the ground level's tabulated quadrupole moment Q of −543 mb (Stone, IAEA, INDC(NDS)-0833, 2021). A site's number counts its element's sites in the structure's order.", "The hyperfine field rests on the calculated magnetic order, leaves out its orbital and dipolar parts, and isn't given as a value. At Sb in Pd₂MnSb it was 15% too large (Phys. Rev. C 13, OSTI 7362589).", "The isomer shift is against InSb, from the density at the nucleus by a straight line that is fitted to the measured shifts of 16 sites. In our tests that line put InSb itself at +0.47 mm/s, and not at zero. How well it ranks similar crystals hasn't been tested.", "Spin–orbit coupling is left out, which can move the gradients at and beside W and Sb. In our tests it moved some heavy elements' by next to nothing, and Bi's in Bi₂Se₃ by over half.", "The gradients are those of the magnetic state, whose order, uneven filling of the orbitals or slight distortion can give a site a gradient or an asymmetry that the structure's symmetry forbids.", "The remaining notes are on the crystal's structure and ground state.", "r²SCAN+U can choose the wrong magnetic order, or give one to a crystal that really has none."], "caution": "The crystal's structure or ground state is in some doubt; see the notes after the results.", "structure": {"cell": {"a": 8.547, "c": 22.842}, "sites": [["W", "3a", 0, 0, 0.0037], ["Sb", "3a", 0, 0, 0.2113], ["Sb", "3a", 0, 0, 0.497], ["Sb", "3a", 0, 0, 0.7106], ["P", "9b", 0.013, 0.2836, 0.1068], ["P", "9b", 0.0391, 0.6699, 0.2692], ["O", "9b", 0.0506, 0.2092, 0.1634], ["O", "9b", 0.1017, 0.2537, 0.7672], ["O", "9b", 0.0675, 0.203, 0.0539], ["O", "9b", 0.0488, 0.8076, 0.5455], ["O", "9b", 0.1828, 0.7504, 0.3155], ["O", "9b", 0.1717, 0.7125, 0.9263], ["O", "9b", 0.1789, 0.7174, 0.6255], ["O", "9b", 0.1458, 0.4864, 0.1062]], "relaxed_in": "r²SCAN+U (U = 3 eV on W)", "starting_structure": "a calculated one from the Materials Project"}, "values": {"sites": {"Sb1": {"isomer_shift_mm_per_s": 10.07, "quadrupole_coupling_mm_per_s": -0.26, "Vzz_1e21_V_per_m2": 0.6, "asymmetry": 0, "Vzz_axis": "along c", "contact_hyperfine_field_T": null}, "Sb2": {"isomer_shift_mm_per_s": -2.31, "quadrupole_coupling_mm_per_s": 2.4, "Vzz_1e21_V_per_m2": -5.49, "asymmetry": 0, "Vzz_axis": "along c", "contact_hyperfine_field_T": null}, "Sb3": {"isomer_shift_mm_per_s": -13.17, "quadrupole_coupling_mm_per_s": 0.73, "Vzz_1e21_V_per_m2": -1.67, "asymmetry": 0, "Vzz_axis": "along c", "contact_hyperfine_field_T": null}}, "mean_isomer_shift_mm_per_s": -1.8}, "ground_state": {"method": "r²SCAN+U", "program": "dft", "energy_above_hull_meV_per_atom": 45, "magnetic_order": "ferromagnetic", "kind_of_order_is_decided_in_this_method": false}, "notes_on_the_results": {"notes": ["At Sb1 the calculation gives a contact hyperfine field of −0.8 T, counted as positive along the crystal's net spin moment.", "At Sb2 the calculation gives a contact hyperfine field of +840.6 T, counted as positive along the crystal's net spin moment.", "At Sb3 the calculation gives a contact hyperfine field of zero.", "By Löwdin's projections, Sb1's valence shell holds 0.90 s and 1.65 p electrons, of which the p orbital along the axis of Vzz holds 0.55 electrons, and the two across it 0.55 each on average; Sb2's valence shell holds 1.44 s and 1.57 p electrons, of which the p orbital along the axis of Vzz holds 0.55 electrons, and the two across it 0.51 each on average; Sb3's valence shell holds 1.93 s and 1.40 p electrons, of which the p orbital along the axis of Vzz holds 0.48 electrons, and the two across it 0.46 each on average. These counts move charge from anions to cations, so they compare only between sites with like neighbours, and to about 0.03 electron. In our tests an imbalance of under 0.2 electron followed the gradient poorly. In a few test crystals an s electron was worth about −19 mm/s of shift, and a p electron +1.", "The remaining notes are on the crystal's structure and ground state.", "The crystal's relaxation moved far from the starting structure.", "Started from a learned potential's guess instead, DFT relaxes the crystal into another form, with space group P1 and 13.77 Å³ per atom, which is 23 meV per atom lower, and which the energy above the hull doesn't count.", "The magnetic order is undecided, since the lowest states are too close to rank with confidence. The spins lie 8.5 Å or more apart and hardly couple, so they would be paramagnetic at all but the lowest temperatures.", "The gap depends on the order: in r²SCAN+U and on the same k-points, another state, with opposed spins and no net moment, has a gap that is 0.07 eV wider.", "Where a spin is spread over several atoms, as here, the gap in r²SCAN+U was mostly from a tenth to nearly all of HSE06's in our tests."]}, "run_times": {"this_property": ["r²SCAN single point, 2 runs (34 atoms, spin-polarised): 10 s (25 k-points) and 25 s (98 k-points) on 16 vCPUs (AMD EPYC).", "r²SCAN single point with electric field gradients (34 atoms, 98 k-points, spin-polarised): 56 s on 16 vCPUs (AMD EPYC).", "r²SCAN single point (34 atoms, 98 k-points, spin-polarised): 83 s on 16 vCPUs (AMD EPYC).", "Together these used 46 vCPU-minutes."]}}